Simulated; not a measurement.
{"formula": "KV6O11", "space_group": "P2_1", "property": "Bader charges", "method": {"name": "r²SCAN+U (U = 1 eV on V), with Bader's analysis of the density", "program": "our DFT code", "known_error": "In our tests on over 100 crystals, our DFT code's and VASP's mean charges of an element differed by 0.01 e in the median, and by about 0.3 e at most, in perchlorates, where our DFT code's match a calculation with all the electrons."}, "notes": ["Sites are numbered by element in the order of the structure's list, and are given only where an element's atoms differ by 0.05 e or more.", "A Bader charge is not an oxidation state: in a salt it's usually smaller, and in an alloy it also counts how the atoms share the space.", "Our own script averages the atoms' charges, and gives any maximum of the density on a bond between two like atoms of a non-metal or metalloid to those atoms.", "The remaining notes are on the crystal's structure and ground state.", "In our tests on oxides, the gap in r²SCAN with a U missed measured ones by 0.5 eV on average, and was about as often too wide as too narrow.", "r²SCAN+U can choose the wrong magnetic order, or give one to a crystal that really has none.", "With a U, an order of the d orbitals can distort a crystal far more than it really does."], "values": {"mean_charges_e": {"K": 0.85, "V": 2.08, "O": -1.21}, "charges_of_unlike_sites_e": {"V1": 2.01, "V2": 2.18, "V3": 2.15, "V4": 2.11, "V5": 2.01, "V6": 2.02, "O1": -1.22, "O2": -1.2, "O3": -1.25, "O4": -1.25, "O5": -1.22, "O6": -1.21, "O7": -1.21, "O8": -1.2, "O9": -1.2, "O10": -1.15, "O11": -1.21}, "mean_basin_volumes_Å3": {"K": 15.9, "V": 7.5, "O": 11.8}}, "structure": {"cell": {"a": 5.724, "b": 13.165, "c": 5.804, "beta": 119.03}, "sites": [["K", "2a", 0.1682, 0, 0.3344], ["V", "2a", 0.0032, 0.2503, 0.4933], ["V", "2a", 0.0072, 0.7522, 0.0138], ["V", "2a", 0.167, 0.5018, 0.3343], ["V", "2a", 0.486, 0.2505, 0.4914], ["V", "2a", 0.4979, 0.6056, 0.9962], ["V", "2a", 0.4981, 0.8977, 0.9988], ["O", "2a", 0.1509, 0.673, 0.8322], ["O", "2a", 0.1619, 0.3259, 0.8343], ["O", "2a", 0.1623, 0.3399, 0.3161], ["O", "2a", 0.1697, 0.6632, 0.3304], ["O", "2a", 0.1997, 0.0003, 0.8559], ["O", "2a", 0.3225, 0.1733, 0.169], ["O", "2a", 0.325, 0.8262, 0.6435], ["O", "2a", 0.3323, 0.8258, 0.1691], ["O", "2a", 0.3338, 0.172, 0.6564], ["O", "2a", 0.3377, 0.4991, 0.6749], ["O", "2a", 0.3439, 0.5001, 0.1431]], "relaxed_in": "r²SCAN+U (U = 1 eV on V)", "starting_structure": "a calculated one from the Materials Project"}, "ground_state": {"method": "r²SCAN+U", "program": "our DFT code", "energy_above_hull_meV_per_atom": 10, "magnetic_order": "ferromagnetic"}, "notes_on_the_results": {"notes": ["The remaining notes are on the crystal's structure and ground state.", "The crystal's structure is within 0.1 Å of space group Cmc2_1.", "The crystal's relaxation began in space group P6_3mc with 36 atoms in the primitive cell, and didn't keep that symmetry."]}, "run_times": {"this_property": ["Our DFT code, r²SCAN+U single point with Bader charges (36 atoms, 144 k-points, spin-polarised): 4.8 min on 16 vCPUs (Intel Xeon)."]}}